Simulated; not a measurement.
{"formula": "BaGa2", "space_group": "P6/mmm", "property": "orbital make-up of the electronic states", "method": {"name": "r²SCAN, with Löwdin's projections of the states", "program": "our DFT code", "known_error": "In our tests on 61 crystals, our DFT code and VASP agreed within 0.05 eV on a centre and 1 point on a share nine times in ten, but another choice of orbitals often changes a share by 10 to 60% of itself, and typically moves a centre by 0.1 eV, or by 0.3 for an early metal's d and 0.7 for a metal's p."}, "notes": ["Our DFT code projects the states on free atoms' orbitals, made orthogonal by Löwdin's method, and our own script averages over energy, so counts and shares are approximate.", "A shell's centre is the mean energy of the middle 80% of its filled states, over all its element's atoms, and its marks are the means around their 10% and 90% points. Its count includes its share of the bonds, so a formally empty shell has one too.", "Energies are from the Fermi level, and states are counted down to −17 eV. A shell may have gaps between its marks, so its centre is a mean and needn't be a level. Weight in a distant band can pull a mark far out, and the centre too.", "Densities of states are of both spins, and are converged to about 5%, except beside narrow peaks and in dips. Those at the Fermi level are averaged over about 0.1 eV, so beside a steep edge they take in its tail.", "The rest of the states lies in shells that aren't named, such as most elements' outer s, or in no orbital, as between the atoms. Most metals' empty p shells aren't projected on, so their neighbours' counts and shares take in part of that weight.", "The empty d shell of Ba is projected on for the shares, and not for the counts.", "The d shell of Ba is wide enough to take in part of the neighbours' states, so its weight at the Fermi level can be too high.", "These states are calculated without spin–orbit coupling, which would split Ba 5p."], "caution": "The crystal's structure or ground state is in some doubt; see the notes after the results.", "values": {"filled_shells": {"Ba 5p": {"electrons_per_atom": 6.0, "centre_eV": -13.7, "lower_mark_eV": -13.9, "upper_mark_eV": -13.3}, "Ga 4s": {"electrons_per_atom": 1.2, "centre_eV": -6.21, "lower_mark_eV": -8.2, "upper_mark_eV": -2.9}, "Ga 4p": {"electrons_per_atom": 2.6, "centre_eV": -2.06, "lower_mark_eV": -7.3, "upper_mark_eV": -0.4}}, "states_at_the_fermi_level_per_eV_per_atom": 0.61, "mean_states_per_eV_per_atom_in_ranges_from_the_fermi_level": {"−1.5 to 0 eV": 0.69, "−0.3 to 0 eV": 0.48, "0 to 0.3 eV": 0.54, "0 to 1.5 eV": 0.41}, "shares_at_the_fermi_level_percent": {"Ga 4p": 64, "Ba 5d": 31, "Ga 4s": 1, "the rest": 4}, "states_at_the_fermi_level_per_eV_per_atom_of_its_element": {"Ba 5d": 0.57, "Ga 4s": 0.006, "Ga 4p": 0.58}}, "structure": {"cell": {"a": 4.411, "c": 5.14}, "sites": [["Ba", "1a", 0, 0, 0], ["Ga", "2d", "1/3", "2/3", 0.5]], "relaxed_in": "r²SCAN", "starting_structure": "a calculated one from the Materials Project"}, "ground_state": {"method": "r²SCAN", "program": "our DFT code", "energy_above_hull_meV_per_atom": 0, "magnetic_order": "none"}, "notes_on_the_results": {"notes": ["Within 1.5 eV of the Fermi level the density of states, per eV and atom and averaged over about 0.1 eV, is highest (1.24) at −0.70 eV. It stays above half of that from −1.03 to −0.43 eV. Within 1.5 eV of the Fermi level it is lowest (0.20) at the upper end of that range.", "The remaining notes are on the crystal's structure and ground state.", "Learned potentials relaxed some other structures of this formula and put them higher, and DFT didn't calculate them, so one may still be lower."]}, "run_times": {"this_property": ["Our DFT code, r²SCAN single point with density of states, 2 runs (3 atoms, 567 k-points, 3,757-point k-mesh for the density of states): 16 to 18 s each on 4 vCPUs (Intel Xeon).", "Of these, the runs added for the analysis of the shells used 64 vCPU-seconds.", "Of these, the runs added for the analysis of the Fermi level used 72 vCPU-seconds."]}}